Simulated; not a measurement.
{"formula": "C12H10Br2CdN4S4", "space_group": "P2_12_12", "property": "relaxed structure and formation energy", "method": {"name": "r²SCAN+rVV10", "program": "dft", "known_error": "On molecular and organic crystals with hydrogen in our tests, none with a Hubbard U, it put 14 formation energies 0.1 eV per atom below their measured enthalpies, and made volumes 5% too small, on average. Its competing phases and elements may have used any of our builds. Put on one zero, their energies agreed within 0.13 meV per atom in nine of ten, but about one magnetic run in fifty ended in another state."}, "notes": ["The hull is built from a list of measured and predicted phases of these elements, in the same method. Most of those were relaxed by a learned potential and then loosely by DFT, which in a few left the potential's cell as it was.", "The formation energy leaves out zero-point energy, which matters with so much hydrogen, and in our tests those of compounds rich in N–H bonds lay 0.06 to 0.19 eV per atom below their measured enthalpies.", "The cohesive energy is relative to free atoms, and not to free molecules.", "An organic compound can lie far above the hull and still keep, since its bonds change only over high barriers.", "The groups are judged by their atoms' distances, and leave out bonds to metals.", "A label such as C1 counts that element's sites, in the structure's order.", "Our list of phases has no other structure of this formula, so none was compared.", "In a crystal of molecules, the gap in r²SCAN+rVV10 was typically 35 to 45% narrower than by G₀W₀ in our tests."], "structure": {"cell": {"a": 10.907, "b": 16.499, "c": 4.932}, "sites": [["Cd", "2a", 0, 0, 0.2405], ["C", "4c", 0.0122, 0.3837, 0.2936], ["C", "4c", 0.0526, 0.2555, 0.5], ["C", "4c", 0.0829, 0.313, 0.3103], ["C", "4c", 0.0902, 0.6072, 0.4602], ["C", "4c", 0.1159, 0.6672, 0.6456], ["C", "4c", 0.1766, 0.8508, 0.2633], ["N", "4c", 0.0437, 0.7327, 0.6647], ["N", "4c", 0.182, 0.7981, 0.1044], ["H", "4c", 0.0675, 0.7751, 0.8092], ["H", "4c", 0.1025, 0.1994, 0.528], ["H", "4c", 0.1492, 0.5544, 0.4496], ["H", "4c", 0.161, 0.3031, 0.1779], ["H", "4c", 0.1921, 0.6639, 0.7867], ["S", "4c", 0.0652, 0.4559, 0.0585], ["S", "4c", 0.1677, 0.9224, 0.4954], ["Br", "4c", 0.1285, 0.0989, 0.945]], "relaxed_in": "r²SCAN+rVV10", "before_relaxation": {"source": "a measured one from the Crystallography Open Database", "space_group": "P2_12_12", "cell": {"a": 10.999, "b": 16.628, "c": 5.103}, "sites": [["Cd", "2a", 0, 0, 0.2103], ["C", "4c", 0.0078, 0.3853, 0.3089], ["C", "4c", 0.0426, 0.2584, 0.5083], ["C", "4c", 0.0756, 0.3146, 0.3286], ["C", "4c", 0.0926, 0.6039, 0.4683], ["C", "4c", 0.1208, 0.6626, 0.6462], ["C", "4c", 0.1778, 0.8522, 0.2388], ["N", "4c", 0.0525, 0.7288, 0.6638], ["N", "4c", 0.1866, 0.8016, 0.0877], ["H", "4c", 0.0706, 0.7644, 0.7796], ["H", "4c", 0.0866, 0.2108, 0.5225], ["H", "4c", 0.1399, 0.5577, 0.4549], ["H", "4c", 0.1424, 0.3061, 0.2203], ["H", "4c", 0.1878, 0.6563, 0.7555], ["S", "4c", 0.0631, 0.4553, 0.0774], ["S", "4c", 0.1633, 0.9234, 0.4654], ["Br", "4c", 0.1254, 0.1, 0.9357]]}}, "values": {"formation_energy_eV_per_atom": -0.064, "energy_above_hull_meV_per_atom": 238, "cohesive_energy_eV_per_atom": 4.66, "band_gap_eV": 2.57, "gap_is_direct": false, "least_direct_gap_eV": 2.73, "density_g_per_cm3": 2.29, "volume_Å3_per_atom": 13.45, "magnetic_order": "none", "covalent_groups_of_non_metals_per_formula_unit": {"C10H10N2S2": 1, "CNS": 2}, "dimensions_of_bonding": 0, "is_polar": false, "nearest_neighbours_Å": {"N–H": 1.03, "C–H": 1.08, "C–N": 1.17, "C–C": 1.37, "C–S": 1.65, "Cd–S": 2.56, "H–Br": 2.59}, "neighbours": {"Cd": "2 S at 2.56 Å and 2 Br at 2.60 Å [CdS₂Br₂ tetrahedron, angles 102 to 121°]", "C1": "2 C at 1.40 Å (120° apart) and 1 S at 1.76 Å", "C2 and C5": "1 H at 1.08 to 1.09 Å, 1 N at 1.34 Å and 1 C at 1.37 to 1.38 Å (N–C–C 120 to 121°)", "C3 and C4": "1 H at 1.08 to 1.09 Å and 2 C at 1.37 to 1.40 Å (C–C–C 118 to 119°)", "C6": "1 N at 1.17 Å and 1 S at 1.65 Å (N–C–S 178°)", "N1": "1 H at 1.03 Å and 2 C at 1.34 Å (C–N–C 122°)", "N2": "1 C at 1.17 Å", "H1": "1 N at 1.03 Å, facing 1 N at 1.96 Å (N–H···N 144°)", "H2, H3, H4 and H5": "1 C at 1.08 to 1.09 Å", "S1": "1 C at 1.76 Å and 1 S at 2.03 Å (C–S–S 105°)", "S2": "1 C at 1.65 Å and 1 Cd at 2.56 Å (C–S–Cd 93°)", "Br": "2 H at 2.59 and 2.66 Å (bonded to other atoms) and 1 Cd at 2.60 Å"}, "lowest_mixture_of_other_formulas": [{"formula": "NH4Br", "space_group": "P-43m", "share_of_atoms": 0.364, "formation_energy_eV_per_atom": -0.6, "structure_is_from": "the Materials Project"}, {"formula": "C", "share_of_atoms": 0.364}, {"formula": "(NH4)2S5", "space_group": "P2_1/c", "share_of_atoms": 0.114, "formation_energy_eV_per_atom": -0.3, "structure_is_from": "the Materials Project"}, {"formula": "CdS", "space_group": "P6_3mc", "share_of_atoms": 0.061, "formation_energy_eV_per_atom": -0.786, "structure_is_from": "the Materials Project"}, {"formula": "S", "share_of_atoms": 0.053}, {"formula": "N2", "space_group": "P4_2/mnm", "share_of_atoms": 0.045, "formation_energy_eV_per_atom": -0.047, "structure_is_from": "the Materials Project"}], "energy_above_that_mixture_meV_per_atom": 238}, "measured": ["Measured at an unlisted temperature: a = 10.999 Å, b = 16.628 Å and c = 5.103 Å (Jia et al., CrystEngComm, 2012; COD 7214933). The relaxed volume is 4.9% smaller. In the measured cell, the relaxed fractional coordinates put every atom but H within 0.17 Å of its measured place, and every H within 0.31 Å. A measured place of H is often rough, above all where it was found with X-rays, which hardly see H and put it too near the atom that it is bonded to. One C atom's nearest N in the measured crystal lies at 1.15 Å, and in the relaxed one those two lie 1.17 Å apart. Either the calculation or the measurement may be at fault, since published coordinates are often much less sure than the cell."], "notes_on_the_results": {"notes": ["DFT reaches this structure both by itself and after a learned potential has taken the relaxation's first steps. No distortion of lower symmetry was looked for, except any that an order of spins or orbitals brings, so the crystal may be unstable against one.", "The strongest bonds, judged by their lengths, form separate C₁₀H₁₀N₂S₂ and CdC₂N₂S₂Br₂ groups, and the shortest contact between those is N–H at 1.96 Å. Between atoms other than H it is N–N at 2.85 Å.", "The formation energy is relative to hcp Cd, graphite, N₂ molecules, H₂ molecules, orthorhombic S₈ and solid Br₂.", "No moments survive from a start with parallel spins.", "The band gap is indirect, from the zone-boundary point k = (0, 0, 0.5) to Γ. The least direct gap lies at the zone-boundary point k = (0, 0, 0.5). Here k is in the reciprocal axes of the conventional cell."]}, "run_times": {"relaxation_and_ground_state": ["The learned potential PET-MAD, first guess at the structure, which DFT may not use (66 atoms): 25 s on 4 vCPUs (AMD EPYC).", "r²SCAN+rVV10 single point, 2 runs (66 atoms, 12 k-points, spin-polarised): 14 to 18 s each on 16 vCPUs (AMD EPYC).", "r²SCAN+rVV10 relaxation, 3 runs (66 atoms): from 22 s (48 k-points, 2 steps) to 56 s (8 k-points, 8 steps) on 16 vCPUs, summing to 2.1 min.", "r²SCAN+rVV10 single point with band energies, 2 runs (66 atoms, 12 k-points): 18 s (bands at 19 k-points) and 23 s (bands at 39 k-points) on 16 vCPUs (AMD EPYC).", "Together these used 54 vCPU-minutes."]}}